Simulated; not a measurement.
{"formula": "Hg2PO3F", "space_group": "Ibam", "property": "orbital make-up of the electronic states", "method": {"name": "r²SCAN, with Löwdin's projections of the states", "program": "our DFT code", "known_error": "In our tests on 61 crystals, our DFT code and VASP agreed within 0.05 eV on a centre and 1 point on a share nine times in ten, but another choice of orbitals often changes a share by 10 to 60% of itself, and typically moves a centre by 0.1 eV, or by 0.3 for an early metal's d and 0.7 for a metal's p."}, "notes": ["Our DFT code projects the states on free atoms' orbitals, made orthogonal by Löwdin's method, and our own script averages over energy, so counts and shares are approximate.", "A shell's centre is the mean energy of the middle 80% of its filled states, over all its element's atoms, and its marks are the means around their 10% and 90% points. Its count includes its share of the bonds, so a formally empty shell has one too.", "What a shell has below the lowest energy that is counted, as in the 2s bands of N, O and F, is left out, so its count can be short.", "Energies are from the valence-band top, and states are counted down to −12 eV, or −17 for Hg 5d. A shell may have gaps between its marks, so its centre is a mean and needn't be a level. Weight in a distant band can pull a mark far out, and the centre too.", "The shares of the highest filled and the lowest empty state are means over any states that are degenerate with them. Those within 0.3 eV can differ, since a flatter band nearby can outweigh that state.", "These states are calculated without spin–orbit coupling, which would split Hg 5d.", "The remaining notes are on the crystal's structure and ground state.", "The gap in r²SCAN is typically 20 to 30% too narrow, by our tests."], "caution": "Some of these results are doubtful; see the notes after them.", "structure": {"cell": {"a": 9.245, "b": 12.407, "c": 8.674}, "sites": [["Hg", "16k", 0.2119, 0.1008, 0.2216], ["P", "8j", 0.0464, 0.7461, 0], ["O", "8j", 0.0614, 0.1629, 0], ["O", "16k", 0.137, 0.2591, 0.3532], ["F", "8j", 0.041, 0.3629, 0]], "relaxed_in": "r²SCAN", "starting_structure": "a measured one from the Crystallography Open Database"}, "values": {"filled_shells": {"Hg 5d": {"electrons_per_atom": 9.9, "centre_eV": -5.14, "lower_mark_eV": -6.5, "upper_mark_eV": -3.5}, "P 3p": {"electrons_per_atom": 1.0, "centre_eV": -5.72, "lower_mark_eV": -7.7, "upper_mark_eV": -2.7}, "O 2p": {"electrons_per_atom": 5.1, "centre_eV": -3.41, "lower_mark_eV": -7.0, "upper_mark_eV": -1.2}, "F 2p": {"electrons_per_atom": 5.5, "centre_eV": -5.86, "lower_mark_eV": -8.8, "upper_mark_eV": -3.6}}, "shares_within_0.3_eV_of_the_valence_band_top_percent": {"O 2p": 37, "Hg 5d": 3, "F 2p": 1, "the rest": 59}, "shares_within_0.3_eV_of_the_conduction_band_bottom_percent": {"O 2p": 5, "Hg 5d": 4, "F 2p": 1, "the rest": 90}, "shares_of_the_highest_filled_state_percent": {"O 2p": 38, "Hg 5d": 2, "F 2p": 1, "the rest": 58}, "shares_of_the_lowest_empty_state_percent": {"Hg 5d": 4, "O 2p": 3, "F 2p": 1, "the rest": 92}}, "ground_state": {"method": "r²SCAN", "program": "our DFT code", "energy_above_hull_meV_per_atom": 0, "magnetic_order": "none"}, "notes_on_the_results": {"notes": ["The rest of the states lies in shells that aren't named, such as most elements' outer s, or in no orbital, as between the atoms. At the valence-band top and conduction-band bottom it is so large that the named shells are a poor description. Most metals' empty p shells aren't projected on, so their neighbours' counts and shares take in part of that weight."]}, "run_times": {"this_property": ["Our DFT code, r²SCAN single point with density of states (28 atoms, 4×4×4 k-mesh, 8×8×8 k-mesh for the density of states): 64 s on 16 vCPUs (AMD EPYC)."]}}